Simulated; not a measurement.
{"formula": "NaCuAl2Se4", "space_group": "I-42m", "property": "refractive index and optical absorption", "method": {"name": "r²SCAN by independent particles, moved to HSE06's gap, without excitons, local fields, phonons or spin–orbit coupling", "program": "dft", "known_error": "In our tests on 54 crystals with direct gaps over 1.2 eV, it missed the refractive index measured below the gap by 3% on average, while Abbe numbers were about a quarter too high, and absorption near the edge was often only half the measured."}, "notes": ["The onsets share the error of HSE06's gap. In our tests on 80 compounds of Cu or Ag, HSE06 missed the measured gap by 0.35 eV on average, and was usually too narrow.", "The remaining notes are on the crystal's structure and ground state.", "r²SCAN puts Cu's and Ag's filled d levels too high, so such a compound's gap is typically 0.6 to 1.1 eV too narrow, and can close."], "values": {"refractive_index_at_long_wavelengths": 2.29, "electronic_permittivity": 5.27, "refractive_index_at_589_nm": 2.45, "refractive_index_at_589_nm_by_polarisation": {"across c": 2.43, "along c": 2.49}, "birefringence_at_long_wavelengths": 0.062, "birefringence_at_589_nm": 0.058, "abbe_number": null, "onset_of_direct_absorption_at_1_per_μm_eV": 2.31, "onset_above_band_gap_eV": 0.07, "onset_of_direct_absorption_at_10_per_μm_eV": 3.46, "direct_absorption_at_589_nm_per_μm": 0, "efficiency_of_an_ideal_solar_cell_0.5_μm_thick_by_direct_absorption_percent": 14.7}, "structure": {"cell": {"a": 5.575, "c": 12.253}, "sites": [["Na", "2a", 0, 0, 0], ["Cu", "2b", 0, 0, 0.5], ["Al", "4d", 0, 0.5, 0.25], ["Se", "8i", 0.2295, 0.2295, 0.3638]], "relaxed_in": "r²SCAN", "starting_structure": "a calculated one from the Alexandria database"}, "ground_state": {"method": "r²SCAN", "program": "dft", "energy_above_hull_meV_per_atom": 77, "magnetic_order": "none"}, "notes_on_the_results": {"notes": ["Every transition is moved up by 0.69 eV, which makes the least direct gap 2.24 eV, as in HSE06. That is also its band gap.", "The transition across r²SCAN's least direct gap, at Γ, is allowed: its Kane energy 2|p|²/m is 2.17 eV, as a mean over polarisations (3.3 across c and 0.00 along c). That is summed over the 2 transitions within about 0.03 eV of the lowest.", "Some polarisation reaches 1 per μm at 2.27 eV, and at 2.81 eV all of them do, a spread of 0.53 eV. By axis, it is first reached at 2.27 eV across c and 2.81 eV along c.", "Up to 9 eV, the mean ε₂, smoothed by 0.1 eV, has peaks of 9.3 at 6.2 eV and 10 at 7.3 eV.", "The mean index rises by 0.1187 from 656 to 486 nm, for an Abbe number of 12.2, which doesn't count, since the crystal absorbs at or near those wavelengths.", "Sunlight (AM1.5G) offers 9.9 mA/cm² above the band gap of 2.24 eV, of which a film 500 nm thick on a mirror, with no reflection at its front, absorbs 8.2. With only the radiative loss of a perfect absorber with that gap, a film's efficiency would be 14.7%."]}, "run_times": {"this_property": ["HSE06 single point with band energies (8 atoms, 75 k-points, bands at 6 k-points): 28 s on 16 vCPUs (Intel Xeon).", "r²SCAN single point with independent-particle optics (8 atoms, 5×5×5 k-mesh, 85 bands, k·p interpolation between the k-points): 43 s on 4 vCPUs (Intel Xeon).", "r²SCAN single point with independent-particle optics (8 atoms, 5×5×5 k-mesh, 1 k-point for the optics, 15 empty bands): 16 s on 4 vCPUs (Intel Xeon).", "Together these used 11 vCPU-minutes."]}}